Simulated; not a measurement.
{"property": "capture of carriers at a defect's level", "host": "monoclinic HfO₂", "formula": "HfO2", "space_group": "P2_1/c", "defect": "Ca on a site of Hf next to Y on a site of Hf", "symbol": "Ca_Hf–Y_Hf", "level": "(-1/-2)", "method": "Every value is calculated by DFT, and not measured, in our plane-wave PAW DFT code. Each is under its method's name: the screened hybrid HSE06; DD-r²SCAN, which is r²SCAN with a share of 1/ε∞ = 0.22 of unscreened exact exchange; the middle-range hybrid HISS; or plain r²SCAN, whose gap is too narrow. The cell has 144 sites, on r²SCAN's lattice, with one mean-value k-point and smooth cutoffs centred on 510 eV (HSE06 and HISS) and 540 eV (DD-r²SCAN and r²SCAN). Each charge's start came from a search of many sites, shapes and spins in r²SCAN and HSE06, on an earlier build. HSE06 relaxed those starts. To find two states that a downhill path joins, one charge's structure is then given the other charge and relaxed. Each method relaxed both states at those spins, and followed each along the line through the minima, with closed shells kept unpolarised. Lower electronic states were searched for at both minima's structures, and not at the other points. The points take a looser SCF tolerance than the default, which moved a test's energy by under 0.2 meV. Where the carrier leaves its orbital on the defect, the difference of the two curves is extended as a straight line. Levels have Kumagai and Oba's correction (Phys. Rev. B 89, 195205), and count from that method's own band edges. The ions beyond the cell are added, as a second vibration that a point charge displaces, to the relaxation energies, Huang–Rhys factors, light, barriers and cross-sections. Cross-sections follow Alkauskas, Yan and Van de Walle (Phys. Rev. B 90, 075202), on each method's anharmonic curves. All take HSE06's electron–phonon coupling with the bands within 26 meV of the edge, uncorrected for the cell's charge, and a point charge's Sommerfeld factor at HSE06's harmonic mean mass. That analysis is by our own code. There is no spin–orbit coupling, dispersion term, vibrational entropy or narrowing of the gap by vibrations.", "lab_check": {"result": "This kind missed most of the marks that were set before it was compared with measurements. Only its levels passed. The figures are HSE06's, mostly for Si, Ge and GaN, and no gate oxide or silicon nitride was checked.", "levels": "Passed in HSE06 and DD-r²SCAN, and missed in the other two. 55 of 57 were found, and missed by 0.13 eV on average (10% of the gap), and by up to 0.67. DD-r²SCAN's missed by 0.13, HISS's by 0.18 and r²SCAN's by 0.28. Differences within a host missed by 0.14 eV, which is 90% of their mean size, though those over 0.2 eV had the right sign in 93% of pairs. The only three in oxides (Ga₂O₃ and ZnO) were all about 0.4 eV too shallow (34 to 71% of their depth). HSE06's gaps of GaN and AlN are 8% too narrow, and the other hybrids' 5 to 16% too wide. Oxides' gaps may be further off.", "relaxation_energies": "Missed. 20 were too large by 0.17 eV on average (53% of the measured mean), as an offset and not a factor, and the other hybrids' were larger still. In GaN about 0.07 eV of that comes from how the measured ones are defined. Changes within a host were good to 28%, and those over 0.1 eV had the right sign in 96% of pairs. Ten phonon energies were 37% too low, largely as they leave out the ions beyond the cell.", "light": "Missed. All 16 energies were too low, by 0.45 eV on average (17%; DD-r²SCAN's missed by 12% and HISS's by 11%) and by up to 1.3 in ZnO, though changes over 0.2 eV within a host all had the right sign. Ten widths in GaN were within 11% on average, but their order was unreliable.", "cross_sections": "Missed badly. 30 of 44 got a value. The 16 that release under three times their relaxation energy were off by a median factor of 10, and by up to 10⁵. The other 14 were off by a median factor of about 6,000, and by up to 10¹⁰ or more, nearly all too low, as were all 7 at attractive centres.", "barriers": "Missed. The cross-sections' own had a value for only 11, which missed by 0.02 eV on average, or as much as their size. Of the 16 classical barriers on the curves, 8 were under 0.1 eV, and the rest were 0.12 to 2.3 eV. So a high barrier or a small cross-section here doesn't show that the real capture is slow."}, "known_error": "A random sample, of 69 levels of 25 defects, was repeated in HSE06 in a cell about twice as large, at one k-point. In gaps over 2 eV the levels moved by 0.3% of the gap on average, the relaxation energies by 1.5% of their mean and the barriers by 5% of theirs. In narrower gaps those were 1.3%, 7% and 27%, the last mostly in a few cases. Cross-sections typically moved under twofold, but at worst by over 10⁵ (in Ge). By the later, fuller set of those repeats, about one in nine distances between the minima, and one in seven Huang–Rhys factors, moved by 10% or more. Searching 26 crossings in all coordinates changed their barriers by about 20% of their mean, and lowered 5 by over 0.1 eV. In a small cell, VASP's HSE06 repeated 172 sums of the two relaxation energies to 0.3% of their mean in the wider gaps, and to 0.5% in the narrower. In one more it ended in another electronic state, and was 55% higher. A barrier that rests on an extended curve is rough. Searching 61 defects again, with three times the random moves, found a lower state at 7 of their 183 stable charges (4%).", "definitions": "Q is the mass-weighted distance along the straight line from the higher charge's minimum (x = 0) to the lower's (x = 1). A charge's relaxation energy is its energy at the other's structure above its own minimum. Its phonon energy is from the cell's curvature along Q about that minimum, and its Huang–Rhys factor counts the phonons in its relaxation. A barrier on the curves is the least classical energy at which the two states meet, with the carrier at its band's edge. Tunnelling or a crossing off the line can make a real activation energy far lower, and a repulsive centre's field adds to it. Marcus's is (released − λ)²/4λ, for the mean relaxation energy λ, where the two are within twofold. A capture is inverted if it releases more than the final charge's relaxation energy. Light's energies are vertical ones, between the level and that band's edge. They're given where they lie in the gap and both charges keep the carrier on the defect, and don't show that it glows. A width is at half height, for a Gaussian. It takes one vibration along the line for all those in the cell, and so is narrower than they would give wherever soft and stiff ones both take part. A cross-section is for direct capture by many phonons alone, into one final structure, and is the coefficient over √(3kT/m), with the density-of-states mass. It leaves out capture through excited or hydrogen-like states, other vibrations, Auger capture and light, so a real one can be far larger. The carrier is taken to be in its band, though many oxides trap holes by themselves. A host's atom between the sites, with an empty site beside it, has sometimes just swung aside by about 1 Å, with its bonds whole. A small v is a vacancy.", "notes_with_values_in_HSE06_unless_they_name_another_method": ["In this host HSE06 traps a hole with no defect, about 0.11 eV from its band's edge. So a defect binds one only by as much as its level is deeper than that.", "Some of these results are doubtful; see the notes after them."], "band_gap_eV": {"HSE06": 5.72, "DD-r²SCAN": 6.58, "HISS": 6.58, "r²SCAN": 4.59}, "level_above_valence_band_eV": {"HSE06": 1.85, "DD-r²SCAN": 2.02, "HISS": 2.33, "r²SCAN": 0.81}, "distance_between_the_minima_u½Å": {"HSE06": 6.27, "DD-r²SCAN": 6.26, "HISS": 6.2, "r²SCAN": 6.38}, "longest_move_of_an_atom_Å": {"HSE06": 0.8, "DD-r²SCAN": 0.82, "HISS": 0.82, "r²SCAN": 0.86}, "part_of_each_relaxation_energy_from_ions_beyond_the_cell_eV": 0.28, "states": [{"charge": -1, "net_spin_μB": 0, "structure_in_HSE06": "One Ca lies on a 7-fold site of Hf, with 7 O at 2.19 to 2.36 Å. One Y lies on a 7-fold site of Hf, with 6 O at 2.17 to 2.30 Å. Those two atoms are 3.58 Å apart. Of the host's other atoms, these have drawn together: O–O from 2.79 to 1.45 Å.", "relaxation_is_a_rough_one_from_an_extended_curve_in": "r²SCAN", "relaxation_energy_eV": {"HSE06": 2.66, "DD-r²SCAN": 2.81, "HISS": 3.57, "r²SCAN": 2.3}, "phonon_energy_meV": {"r²SCAN": 73}, "Huang_Rhys_factor": {"r²SCAN": 31.0}}, {"charge": -2, "net_spin_μB": 1, "structure_in_HSE06": "One Ca lies on a 7-fold site of Hf, with 7 O at 2.20 to 2.36 Å. One Y lies on a 7-fold site of Hf, with 7 O at 2.16 to 2.34 Å. Those two atoms are 3.57 Å apart.", "relaxation_energy_eV": {"HSE06": 4.12, "DD-r²SCAN": 4.43, "HISS": 4.59, "r²SCAN": 3.97}, "phonon_energy_meV": {"r²SCAN": 32}, "Huang_Rhys_factor": {"r²SCAN": 120.0}}], "electron_capture": {"reaction": "Ca_Hf–Y_Hf(-1) + e⁻ → Ca_Hf–Y_Hf(-2)", "centre": "repulsive", "energy_released_eV": {"HSE06": 3.87, "DD-r²SCAN": 4.56, "HISS": 4.24, "r²SCAN": 3.78}, "barrier_rests_on_an_extended_curve_in": "r²SCAN", "barrier_on_the_curves_eV": {"r²SCAN": 0.01}, "Marcus's_barrier_eV": {"HSE06": 0.02, "DD-r²SCAN": 0.06, "HISS": 0.0, "r²SCAN": 0.03}, "emitted_light_eV": {"DD-r²SCAN": 0.14}}, "hole_capture": {"reaction": "Ca_Hf–Y_Hf(-2) + h⁺ → Ca_Hf–Y_Hf(-1)", "centre": "attractive", "energy_released_eV": {"HSE06": 1.85, "DD-r²SCAN": 2.02, "HISS": 2.33, "r²SCAN": 0.81}, "barrier_rests_on_an_extended_curve_in": "r²SCAN", "Marcus's_barrier_eV": {"HSE06": 0.17, "DD-r²SCAN": 0.18, "HISS": 0.19, "r²SCAN": 0.43}, "absorbed_light_that_frees_the_carrier_eV": {"DD-r²SCAN": 6.44}}, "agreement_between_methods": {"the_level_lies": {"in the gap's lower half": "HSE06, DD-r²SCAN, HISS and r²SCAN"}, "the_electron's_capture_is": {"not inverted": "HSE06, HISS and r²SCAN", "inverted": "DD-r²SCAN"}, "the_hole's_capture_is": {"not inverted": "HSE06, DD-r²SCAN, HISS and r²SCAN"}}, "atoms_in_HSE06": {"orbital_that_takes_the_carrier": "By Löwdin's projections at x = 0.29 and one k-point, which can make like atoms differ, it has 44% on O7 (mostly p) and 38% on O11 (mostly p), and 2% on the half of the atoms that is furthest from the defect.", "bonds_and_near_distances_that_change_most_Å_from_-1_to_-2": ["O11–O7 1.450 → 2.847", "O7–Y1 3.092 → 2.334", "Hf3–O7 2.922 → 3.618", "Hf1–O11 2.218 → 1.992", "Hf3–O11 2.199 → 1.982", "Hf1–O14 2.099 → 2.253"], "columns": "atom | place at x = 0, in Å from the defect's middle | move to x = 1, in Å | moments at x = 0 and 1, in μB | Bader charges likewise", "nearest_atoms": ["Ca1 | -0.23 -1.19 1.31 | 0.01 0.07 0.08 | 0.00 0.01 | 1.58 1.58", "Y1 | 0.23 1.19 -1.31 | 0.06 -0.01 0.03 | 0.00 0.01 | 2.25 2.26", "O1 | 1.46 -0.48 -1.92 | 0.01 -0.01 -0.02 | 0.00 0.01 | -1.38 -1.37", "O2 | -0.44 2.68 -2.74 | 0.01 0.01 0.00 | 0.00 0.00 | -1.41 -1.42", "O3 | 2.09 2.17 -0.79 | 0.08 0.09 -0.13 | 0.00 0.00 | -1.38 -1.37", "O4 | -0.90 -2.65 -0.18 | 0.02 0.03 0.02 | 0.00 0.00 | -1.40 -1.40", "O5 | 1.74 -2.15 1.68 | 0.02 0.09 -0.05 | 0.00 0.02 | -1.36 -1.35", "O6 | -1.37 0.03 -0.29 | -0.05 0.00 -0.01 | 0.00 0.00 | -1.42 -1.42", "O7 | 1.02 0.63 1.62 | 0.09 0.00 -0.79 | 0.00 0.79 | -0.75 -0.84", "O8 | -1.35 -2.67 2.62 | 0.00 -0.02 0.00 | 0.00 0.00 | -1.40 -1.40", "O9 | -0.89 0.05 -2.97 | 0.01 0.00 0.01 | 0.00 0.00 | -1.41 -1.41", "O10 | -0.85 2.75 -0.01 | -0.01 -0.01 -0.01 | 0.00 0.01 | -1.41 -1.41", "O11 | 0.91 0.02 2.93 | -0.31 -0.41 0.51 | 0.00 0.00 | -0.77 -1.35", "O12 | -1.78 0.16 2.48 | -0.07 0.01 -0.02 | 0.00 0.00 | -1.41 -1.41", "Hf1 | 2.42 -1.50 3.48 | -0.14 0.06 0.04 | 0.00 0.00 | 2.75 2.75", "Hf2 | 2.85 1.62 1.04 | 0.06 0.02 -0.10 | 0.00 0.00 | 2.75 2.74", "Hf3 | -0.64 1.20 3.96 | 0.04 -0.09 0.03 | 0.00 0.00 | 2.77 2.75", "O13 | 1.64 3.18 1.63 | -0.07 -0.17 0.01 | 0.00 0.09 | -1.35 -1.32", "O14 | 4.00 -2.57 2.60 | -0.01 -0.01 -0.02 | 0.00 0.00 | -1.40 -1.41", "O15 | 0.24 0.33 5.68 | -0.12 0.20 0.27 | 0.00 0.00 | -1.37 -1.36"]}, "host_crystal": {"primitive_cell_Å": ["5.1136 0.0000 -0.0068", "0.0000 5.1816 0.0000", "-0.8647 0.0000 5.2237"], "supercell_matrix": [[-1, 2, -1], [1, 2, 1], [2, -1, -1]], "nearest_image_Å": 12.4, "means_over_directions_in_r²SCAN": {"optical_permittivity": 4.55, "static_permittivity": 17.6, "mean_longitudinal_optical_phonon_meV": 83}, "masses_of_one_band_and_valley_in_HSE06": {"electron": {"density_of_states": 1.6, "harmonic_mean": 1.3}, "hole": {"density_of_states": 3.1, "harmonic_mean": 2.7}}}, "notes_on_the_results": {"notes_with_values_in_HSE06_unless_they_name_another_method": ["This Ca_Hf–Y_Hf(-1) lies 0.25 eV above the lowest that was found at that charge, and so is metastable. The level between the two charges' lowest states is at 2.10 eV from the valence band's edge.", "At the other charge's structure Ca_Hf–Y_Hf(-1) has a lower electronic state than the one whose values are given: by 0.83 eV in HSE06 (net spin 0 μB), 1.07 eV in DD-r²SCAN (net spin 0 μB) and 1.26 eV in HISS (net spin 0 μB).", "Ca_Hf–Y_Hf(-2) is never the lowest charge (a negative U), by at least 0.42 eV: -1 and -3 are equal at 1.68 eV from the valence band's edge.", "In the search for starts this pair at -2 lay above its separated parts at every Fermi level, so there it isn't bound, and would last only while they can't move.", "In HSE06, DD-r²SCAN and HISS the two states didn't keep one localised orbital and their own minima along the line, so there are no curves.", "In r²SCAN the carrier changes its orbital on the defect between the minima. The curves keep to one orbital, so barriers beyond that change are less sure.", "In r²SCAN an atom moves by over 0.6 Å, so one straight vibration describes the change only roughly."]}, "run_times": ["HSE06 relaxation and search for lower electronic states in our DFT code, 4 runs (144 atoms): 38 to 67 s each on one H100.", "HSE06 in our DFT code: both charges' relaxations, the points of both curves, and the searches for lower electronic states (144 atoms): 329 s on one H100.", "HSE06 relaxation of the perfect supercell, and band edges in the primitive cell, in our DFT code (144 atoms): 19 s on one H200.", "HSE06 electron–phonon couplings with the band edges in our DFT code (144 atoms): 73 s on one H100.", "DD-r²SCAN in our DFT code: both charges' relaxations, the points of both curves, and the searches for lower electronic states (144 atoms): 461 s on one H100.", "DD-r²SCAN relaxation of the perfect supercell, and band edges in the primitive cell, in our DFT code (144 atoms): 17 s on one H200.", "HISS in our DFT code: both charges' relaxations, the points of both curves, and the searches for lower electronic states (144 atoms): 553 s on one H100.", "HISS relaxation of the perfect supercell, and band edges in the primitive cell, in our DFT code (144 atoms): 49 s on one H200.", "r²SCAN in our DFT code: both charges' relaxations, the points of both curves, and the searches for lower electronic states (144 atoms): 1,788 s on 32 vCPUs (AMD EPYC 9755).", "r²SCAN relaxation of the perfect supercell, and band edges in the primitive cell, in our DFT code (144 atoms): 20 s on 32 vCPUs (AMD EPYC)."]}